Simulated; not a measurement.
{"formula": "Na3Sb", "space_group": "P6_3/mmc", "property": "relaxed structure and ground state", "method": {"name": "revTPSS", "program": "VASP 6.6.1", "in_general": "The crystal is relaxed with density functional theory in VASP, a plane-wave PAW code, using revTPSS, a meta-GGA functional, with spin. DFT starts from a learned potential's guess (PET-MAD or PET-OMat) where that lies near the starting structure, and from the starting structure too where the guess goes far. A few collinear magnetic orders are tried wherever a moment survives, and the relaxation keeps the starting symmetry unless such an order lowers it. All this is at 0 K, for perfectly ordered crystals, without zero-point energy, spin–orbit coupling, a Hubbard U or long-range dispersion forces. VASP gives the energies, forces and stresses, and our own optimiser moves the atoms and the cell, with the stress corrected for the finite cutoff.", "caveats": ["In our tests this functional took one or more elements, which it isn't run on, to energies that seem too low by over 0.1 eV per atom. A compound could do the same."]}, "structure": {"cell": {"a": 5.363, "c": 9.536}, "sites": [["Na", "2b", 0, 0, 0.25], ["Na", "4f", "1/3", "2/3", 0.5825], ["Sb", "2c", "1/3", "2/3", 0.25]], "relaxed_in": "revTPSS", "starting_structure": "a measured one from the Crystallography Open Database", "before_relaxation": {"space_group": "P6_3/mmc", "cell": {"a": 5.355, "c": 9.496}, "sites": [["Na", "2b", 0, 0, 0.25], ["Na", "4f", "1/3", "2/3", 0.583], ["Sb", "2c", "1/3", "2/3", 0.25]]}}, "values": {"volume_Å3_per_atom": 29.69, "density_g_per_cm3": 2.67, "formation_energy_eV_per_atom": -0.474, "band_gap_eV": 0.56, "least_direct_gap_eV": 0.56, "magnetic_order": "none"}, "measured": ["Measured at an unlisted temperature: a = 5.355 Å and c = 9.496 Å (Zeitschrift für Physikalische Chemie, Abteilung B: Chemie der Elementarprozesse, Aufbau der Materie 37, 323, 1937; COD 1010292). Cells that old were often given in kX units, and so may be 0.2% too short. The relaxed volume is 0.7% larger. In the measured cell, the relaxed fractional coordinates put every atom within 0.01 Å of its measured place."], "notes_on_the_results": {"notes": ["Relaxed Na₃Sb: space group P6_3/mmc, 8 atoms in the primitive cell, 29.69 Å³ per atom, 2.67 g/cm³", "Neighbours: Na1 has 3 Sb at 3.10 Å and 6 Na at 3.48 Å. Na2 has 4 Sb (1 at 3.17 and 3 at 3.48 Å) and 7 Na (1 at 3.20, 3 at 3.47 and 3 at 3.48 Å). Sb has 11 Na (3 at 3.10, 2 at 3.17 and 6 at 3.48 Å).", "Formation energy: −0.474 eV per atom, from bcc Na (space group Im-3m) and rhombohedral Sb (space group R-3m).", "Magnetism: no moments survive from a start with parallel spins.", "Band gap (revTPSS): 0.56 eV, direct, at Γ."]}, "run_times": {"this_calculation": ["VASP, revTPSS single point, 2 runs (8 atoms): 3.0 min (144 k-points) and 3.8 min (32 k-points, spin-polarised, light settings) on 4 vCPUs (AMD EPYC).", "The learned potential PET-OMat, finite-difference Hessian to precondition DFT's relaxation (8 atoms): 7 s on 4 vCPUs (Intel Xeon).", "VASP, revTPSS relaxation (8 atoms, 75 k-points, 3 steps): 4.4 min on 16 vCPUs (AMD EPYC).", "VASP, revTPSS single point with band energies (8 atoms, 144 k-points, bands at 67 k-points): 5.0 min on 16 vCPUs (AMD EPYC).", "Together these used 3.0 vCPU-hours."]}}